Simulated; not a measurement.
{"formula": "Zn2Ta2O7", "space_group": "C2/m", "property": "band gap under pressure", "method": {"name": "r²SCAN, from cells of slightly less and more volume with the shape and atoms relaxed, at 0 K", "program": "dft", "known_error": "In our tests of r²SCAN on nine mostly stiff crystals without moments, the gap's dE/d ln V was on average 1.0 eV from the measured one and its dE/dP 7 meV per GPa, though a soft crystal's error per GPa can be many times that."}, "notes": ["The slopes leave out spin–orbit coupling, which can change them.", "The remaining notes are on the crystal's structure and ground state.", "In a wide-gap oxide of Ti, V, Nb, Ta, Mo or W, the gap in r²SCAN is typically 0 to 15% below the measured edge of absorption, by our tests."], "caution": "Some of these results are doubtful; see the notes after them.", "structure": {"cell": {"a": 6.729, "b": 8.5, "c": 5.33, "beta": 104.14}, "sites": [["Zn", "4g", 0, 0.3145, 0], ["Ta", "4i", 0.2495, 0, 0.3977], ["O", "2c", 0, 0, 0.5], ["O", "4i", 0.4523, 0, 0.7273], ["O", "8j", 0.2127, 0.1817, 0.2075]], "relaxed_in": "r²SCAN", "starting_structure": "a calculated one from the Alexandria database"}, "values": {"gap_slope_with_pressure_meV_per_GPa": -4.6, "gap_slope_with_log_volume_eV": 0.52, "least_direct_gap_slope_with_log_volume_eV": 0.18, "hydrostatic_bulk_modulus_GPa": 114}, "ground_state": {"method": "r²SCAN", "program": "dft", "energy_above_hull_meV_per_atom": 101, "band_gap_eV": 3.93, "band_gap_with_spin_orbit_eV": 3.91, "magnetic_order": "none"}, "notes_on_the_results": {"notes": ["With 2% less and more volume (steps of 0.02 in ln V), and the shape and atoms relaxed, the pressure changes by +2.28 and −2.27 GPa, which is a bulk modulus of 114 GPa. Each 1% of volume changes a by 0.12%, b by 0.66% and c by 0.30%, and the angles too.", "The r²SCAN gap changes by −11 meV when squeezed and by +10 meV when stretched, so dE/d ln V is 0.52 eV and dE/dP is −4.6 meV per GPa.", "The least direct gap changes by −6 meV when squeezed and by +1 meV when stretched, so its dE/d ln V is 0.18 eV and its dE/dP is −1.6 meV per GPa. The two sides differ, so that slope is rough.", "A small strain leads to a lower energy, so the structure may be unstable, and these results are for it with its symmetry kept.", "A slope of under 1 eV in the volume is within the method's error, so even its sign is unsure.", "The remaining notes are on the crystal's structure and ground state.", "Another structure of this formula, one built by analogy with a form of Zn₂V₂O₇, in space group C2/c, lies 24 meV per atom below the crystal."]}, "run_times": {"this_property": ["r²SCAN relaxation in a fixed cell, 9 runs (11 atoms, 288 k-points): from 8 s (1 step) to 16 s (6 steps) on 16 vCPUs (AMD EPYC), summing to 1.9 min.", "r²SCAN single point with band energies, 3 runs (11 atoms, 75 k-points): from 8 s (bands at 64 k-points) to 14 s (bands at 69 k-points) on 4 vCPUs (AMD EPYC), summing to 34 s.", "Together these used 33 vCPU-minutes."]}}